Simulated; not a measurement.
{"formula": "KF", "space_group": "Fm-3m", "property": "electronic permittivity and Born charges", "method": {"name": "HSE06 perturbation theory, with the ions held, on the structure from r²SCAN", "program": "our DFT code", "known_error": "In our tests of HSE06 on 19 crystals without moments, the electronic permittivity was typically 2% from the measured one, and at worst 35% too low."}, "notes": ["The indices and the reflectance, at normal incidence, hold well below the gap and above the vibrations, and the polarisability is by Clausius and Mossotti's relation.", "The structure's stability wasn't tested in HSE06.", "The remaining notes are on the crystal's structure and ground state.", "The gap of a halide in r²SCAN is typically 25 to 35% too narrow, by our tests."], "caution": "The crystal's structure or ground state is in some doubt; see the notes after the results.", "values": {"electronic_permittivity": 1.89, "refractive_index": 1.37, "principal_refractive_indices": [1.373, 1.373, 1.373], "birefringence": 0.0, "reflectance_below_the_gap": 0.025, "electronic_polarisability_Å3_per_formula_unit": 2.05, "electronic_permittivity_tensor": [[1.89, 0, 0], [0, 1.89, 0], [0, 0, 1.89]], "born_charges_e": [{"site": "K", "mean": 1.13}, {"site": "F", "mean": -1.13}]}, "measured": ["The measured electronic permittivity is 1.85 (quoted by Onishi and Fu, arXiv:2406.06783, 2024).", "The measured refractive index is 1.362 (quoted by Fleischer et al., U.S. Geological Survey Bulletin 1627, 1984).", "An index that is measured with visible or near-infrared light lies above its long-wavelength limit, and the more so the nearer the light is to the gap.", "Measured: electronic permittivity 1.85.", "Measured: electronic permittivity 1.85 (square of refractive index).", "Measured: refractive index 1.352 (single crystal, at 589 nm, 298 K).", "Measured: refractive index 1.362 (rock-salt, at 589 nm, natural crystals).", "Measured: refractive index 1.355 (long-wavelength limit, n infinity)."], "structure": {"cell": {"a": 5.318}, "sites": [["K", "4a", 0, 0, 0], ["F", "4b", 0.5, 0.5, 0.5]], "relaxed_in": "r²SCAN", "starting_structure": "a measured one from the Crystallography Open Database"}, "ground_state": {"method": "r²SCAN", "program": "our DFT code", "energy_above_hull_meV_per_atom": 0, "magnetic_order": "none"}, "notes_on_the_results": {"notes": ["The remaining notes are on the crystal's structure and ground state.", "Only estimates put some other structures of this formula higher, so one may still be lower. They rest partly on a stored DFT result in ABINIT's r²SCAN, shifted by a fit to the scale of our DFT code's r²SCAN, and partly on a structure that a learned potential relaxed, and DFT didn't."]}, "run_times": {"this_property": ["Our DFT code, HSE06 single point (2 atoms, 4×4×4 k-mesh): 5 s on 16 vCPUs (AMD EPYC).", "Our DFT code, HSE06 DFPT permittivity and Born charges with their ground state (2 atoms, 4×4×4 k-mesh): 5 s on 16 vCPUs (AMD EPYC).", "Together these used 2.7 vCPU-minutes."]}}